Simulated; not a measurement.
{"formula": "Ba2Rh3Bi5", "space_group": "Ibam", "property": "electric field gradients and quadrupole couplings", "method": {"name": "r²SCAN+rVV10", "program": "dft", "known_error": "In our tests on 74 crystals, 83 quadrupole couplings of various elements lay typically 10% from the measured ones, and within 25% four times in five, though small ones can be far off."}, "notes": ["The gradients are for atoms at rest. Vzz is the tensor's principal value of largest size. A coupling is the size of eQVzz/h, for the isotope's tabulated quadrupole moment Q (Stone, IAEA, INDC(NDS)-0833, 2021, and for Bi arXiv:2503.19488). A site's number counts its element's sites in the structure's order. The gradients are calculated with harder PAW data than usual, which can change the gradients at elements other than Bi by about a tenth.", "Spin–orbit coupling is left out, which can move the gradients at and beside Bi. In our tests it moved some heavy elements' by next to nothing, and Bi's in Bi₂Se₃ by over half."], "caution": "Some of these results are doubtful; see the notes after them.", "values": {"sites": {"Ba": {"Vzz_1e21_V_per_m2": 0.91, "asymmetry": 0.24, "isotope": "137Ba", "quadrupole_coupling_size_MHz": 5.19, "highest_NQR_line_MHz": 2.62}, "Rh1": {"Vzz_1e21_V_per_m2": 1.45, "asymmetry": 0.65}, "Rh2": {"Vzz_1e21_V_per_m2": -2.4, "asymmetry": 0.44}, "Bi1": {"Vzz_1e21_V_per_m2": -14.7, "asymmetry": 0.11, "Vzz_axis": "along a", "isotope": "209Bi", "quadrupole_coupling_size_MHz": 150, "highest_NQR_line_MHz": 24.9}, "Bi2": {"Vzz_1e21_V_per_m2": -60.5, "asymmetry": 0.07, "Vzz_axis": "at 48° to its shortest bond (to Rh)", "isotope": "209Bi", "quadrupole_coupling_size_MHz": 617, "highest_NQR_line_MHz": 103}, "Bi3": {"Vzz_1e21_V_per_m2": -43.8, "asymmetry": 0.64, "Vzz_axis": "at 26° to its shortest bond (to Rh)", "isotope": "209Bi", "quadrupole_coupling_size_MHz": 447, "highest_NQR_line_MHz": 72.0}}}, "structure": {"cell": {"a": 11.125, "b": 13.694, "c": 7.011}, "sites": [["Ba", "8j", 0.2414, 0.3587, 0], ["Rh", "4a", 0, 0, 0.25], ["Rh", "8j", 0.1094, 0.6311, 0], ["Bi", "4b", 0.5, 0, 0.25], ["Bi", "8g", 0, 0.2448, 0.25], ["Bi", "8j", 0.154, 0.0891, 0]], "relaxed_in": "r²SCAN+rVV10", "starting_structure": "a calculated one from the Alexandria database"}, "ground_state": {"method": "r²SCAN+rVV10", "program": "dft", "energy_above_hull_meV_per_atom": 57, "magnetic_order": "none"}, "notes_on_the_results": {"notes": ["By Löwdin's projections, Bi1's p orbital along the axis of Vzz holds 1.14 electrons, and the two across it 1.03 each on average; Bi2's p orbital along the axis of Vzz holds 1.22 electrons, and the two across it 0.99 each on average; Bi3's p orbital along the axis of Vzz holds 1.18 electrons, and the two across it 1.03 each on average. These counts move charge from anions to cations, so they compare only between sites with like neighbours, and to about 0.03 electron. In our tests such counts followed large changes of a gradient, but not always those of about 10%.", "At Ba, Rh1 and Rh2, a coarser mesh of k-points may change the gradient by up to a quarter, or by 0.04 × 10²¹ V/m² where it is small."]}, "run_times": {"this_property": ["r²SCAN+rVV10 single point with electric field gradients, 2 runs (20 atoms, 800 eV cutoff): 2.6 min (192 k-points) and 3.5 min (360 k-points) on 16 vCPUs (Intel Xeon).", "r²SCAN+rVV10 single point (20 atoms, 192 k-points): 93 s on 16 vCPUs (Intel Xeon).", "Together these used 2.0 vCPU-hours."]}}